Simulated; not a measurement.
{"formula": "W7MoSe16", "space_group": "P-6m2", "property": "band gap under pressure", "method": {"name": "r²SCAN+rVV10, from cells of slightly less and more volume with the shape and atoms relaxed, at 0 K", "program": "dft", "known_error": "In our tests of r²SCAN on nine mostly stiff crystals without moments, the gap's dE/d ln V was on average 1.0 eV from the measured one and its dE/dP 7 meV per GPa, though a soft crystal's error per GPa can be many times that."}, "notes": ["Its molecules, chains or layers are only weakly bound to one another, so the modulus, and any slope per GPa, is rough.", "The slopes leave out spin–orbit coupling, which can change them."], "caution": "The crystal's structure or ground state is in some doubt; see the notes after the results.", "values": {"gap_slope_with_pressure_meV_per_GPa": -84.9, "gap_slope_with_log_volume_eV": 3.34, "least_direct_gap_slope_with_log_volume_eV": null, "hydrostatic_bulk_modulus_GPa": 39.3}, "structure": {"cell": {"a": 6.602, "c": 13.143}, "sites": [["W", "1a", 0, 0, 0], ["W", "3j", 0.5, 0.5, 0], ["W", "3k", 0.8327, 0.1673, 0.5], ["Mo", "1d", "1/3", "2/3", 0.5], ["Se", "2g", 0, 0, 0.3737], ["Se", "2h", "1/3", "2/3", 0.1267], ["Se", "6n", 0.5001, 0.4999, 0.3734], ["Se", "6n", 0.8333, 0.1667, 0.1267]], "relaxed_in": "r²SCAN+rVV10", "starting_structure": "an ordered model of a disordered alloy, made by putting other elements into a structure from the Materials Project or the Crystallography Open Database and relaxing it with the learned potential PET-OMat"}, "ground_state": {"method": "r²SCAN+rVV10", "program": "dft", "energy_above_hull_meV_per_atom": 0, "band_gap_eV": 1.09, "band_gap_with_spin_orbit_eV": 1.02, "magnetic_order": "none"}, "notes_on_the_results": {"notes": ["With 2% less and more volume (steps of 0.02 in ln V), and the shape and atoms relaxed, the pressure changes by +0.88 and −0.69 GPa, which is a bulk modulus of 39.3 GPa. Each 1% of volume changes a by 0.13% and c by 0.75%.", "The r²SCAN+rVV10 gap changes by −69 meV when squeezed and by +64 meV when stretched, so dE/d ln V is 3.34 eV and dE/dP is −84.9 meV per GPa.", "The least direct gap is given no slope, since the cell folds the bands of a smaller one.", "The remaining notes are on the crystal's structure and ground state.", "At its size, the gap in r²SCAN+rVV10 is typically 20 to 40% too narrow, by our tests, and can be under half the real one."]}, "run_times": {"this_property": ["r²SCAN+rVV10 relaxation in a fixed cell, 7 runs (24 atoms, 108 k-points): from 21 s (1 step) to 53 s (5 steps) on 16 vCPUs (AMD EPYC), summing to 3.6 min.", "r²SCAN+rVV10 single point with band energies, 3 runs (24 atoms, 32 k-points, bands at 36 k-points): 24 to 26 s each on 16 vCPUs (AMD EPYC), summing to 75 s.", "Together these used 78 vCPU-minutes."]}}